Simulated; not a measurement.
{"formula": "YbMnIrGe2", "space_group": "I-4m2", "property": "Mössbauer parameters", "of": {"nucleus": "193Ir"}, "method": {"name": "r²SCAN", "program": "dft", "known_error": "These runs use the DFT code's usual PAW data, as the ground state did."}, "notes": ["The hyperfine field rests on the calculated magnetic order, leaves out its orbital and dipolar parts, which can be as large, and isn't given as a value. It has hardly been tested at this nucleus, and may be several times off.", "Spin–orbit coupling is left out, which can move the gradients at and beside Yb and Ir. In our tests it moved some heavy elements' by next to nothing, and Bi's in Bi₂Se₃ by over half.", "The gradients are those of the magnetic state, whose order, uneven filling of the orbitals or slight distortion can give a site a gradient or an asymmetry that the structure's symmetry forbids.", "A range runs over a site's atoms, which the magnetic state makes differ.", "The remaining notes are on the crystal's structure and ground state.", "r²SCAN binds trivalent Yb too weakly, by about 0.6 eV for each Yb atom beyond its usual error, and divalent YbCl₂ by 0.4, in our tests against measurement. It also puts Yb's filled 4f levels too high, which narrows the gap of a compound of divalent Yb or closes it.", "r²SCAN can give a metal moments that are too large, or that the real one lacks, and can choose the wrong order."], "caution": "The crystal's structure or ground state is in some doubt; see the notes after the results.", "values": {"sites": {"Ir": {"isomer_shift_mm_per_s": -0.3, "quadrupole_splitting_mm_per_s": {"from": 0.62, "to": 0.67}, "Vzz_1e21_V_per_m2": {"from": 4.04, "to": 4.33}, "asymmetry": {"from": 0.03, "to": 0.07}, "contact_hyperfine_field_T": null}}}, "structure": {"cell": {"a": 4.019, "c": 10.83}, "sites": [["Yb", "2a", 0, 0, 0], ["Mn", "2c", 0, 0.5, 0.25], ["Ir", "2d", 0, 0.5, 0.75], ["Ge", "4e", 0, 0, 0.3844]], "relaxed_in": "r²SCAN", "starting_structure": "a calculated one from the Open Quantum Materials Database"}, "ground_state": {"method": "r²SCAN", "program": "dft", "energy_above_hull_meV_per_atom": 0, "magnetic_order": "ferrimagnetic"}, "notes_on_the_results": {"notes": ["The parameters are for atoms at rest. Velocities are for the γ ray of 73 keV. The splitting has the sign of eQVzz, for the ground level's tabulated quadrupole moment Q of +751 mb (Stone, IAEA, INDC(NDS)-0833, 2021).", "At Ir the calculation gives a contact hyperfine field of −16.2 to +15.2 T, counted as positive along the crystal's net spin moment.", "By Löwdin's projections in the DFT code, Ir's d orbitals hold 8.11 electrons, and dxy + dx²−y² − (dxz + dyz)/2 − dz² is +0.04, with z along the axis of Vzz. These counts move charge from anions to cations, so they compare only between sites with like neighbours, and to about 0.03 electron. A positive imbalance makes Vzz more positive, but uneven p orbitals, which aren't counted, often outweigh it.", "The isomer shift is against Ir metal, from the density at the nucleus by a straight line that is fitted to the measured shifts of 7 sites. So few sites make the known error itself unsure, and five of them are complex ions, which we calculated in salts of our own choice.", "The remaining notes are on the crystal's structure and ground state.", "In its magnetic order, a distortion shifts atoms by up to 0.01 Å, which is averaged out in the structure that is given."]}, "run_times": {"this_property": ["r²SCAN single point with electric field gradients (10 atoms, 2,160 k-points, spin-polarised): 17 min on 16 vCPUs (Intel Xeon).", "r²SCAN single point with electric field gradients on a coarser k-mesh as a check (10 atoms, 1,152 k-points, spin-polarised): 7.7 min on 16 vCPUs (Intel Xeon).", "r²SCAN single point (10 atoms, 540 k-points, spin-polarised): 2.6 min on 16 vCPUs (AMD EPYC).", "Together these used 7.3 vCPU-hours."]}}